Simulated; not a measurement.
{"formula": "BaAg4Ge", "space_group": "Cmcm", "property": "electric field gradients and quadrupole couplings", "method": {"name": "r²SCAN", "program": "dft", "known_error": "In our tests on 74 crystals, 83 quadrupole couplings of various elements lay typically 10% from the measured ones, and within 25% four times in five, though small ones can be far off."}, "notes": ["The gradients are for atoms at rest. Vzz is the tensor's principal value of largest size. A coupling is the size of eQVzz/h, for the isotope's tabulated quadrupole moment Q (Stone, IAEA, INDC(NDS)-0833, 2021). A site's number counts its element's sites in the structure's order."], "caution": "Some of these results are doubtful; see the notes after them.", "structure": {"cell": {"a": 4.744, "b": 21, "c": 5.746}, "sites": [["Ba", "4c", 0, 0.4002, 0.25], ["Ag", "4a", 0, 0, 0], ["Ag", "4c", 0, 0.6718, 0.25], ["Ag", "8f", 0, 0.2124, 0.5022], ["Ge", "4c", 0, 0.1028, 0.25]], "relaxed_in": "r²SCAN", "starting_structure": "a calculated one from the Alexandria database"}, "values": {"sites": {"Ba": {"Vzz_1e21_V_per_m2": 7.62, "asymmetry": 0.0, "Vzz_axis": "along b", "isotope": "137Ba", "quadrupole_coupling_size_MHz": 43.5, "highest_NQR_line_MHz": 21.8}, "Ag1": {"Vzz_1e21_V_per_m2": -15.6, "asymmetry": 0.77}, "Ag2": {"Vzz_1e21_V_per_m2": 13.5, "asymmetry": 0.4}, "Ag3": {"Vzz_1e21_V_per_m2": -5.92, "asymmetry": 0.99}, "Ge": {"Vzz_1e21_V_per_m2": -4.76, "asymmetry": 0.36, "isotope": "73Ge", "quadrupole_coupling_size_MHz": 22.5, "highest_NQR_line_MHz": 3.72}}}, "ground_state": {"method": "r²SCAN", "program": "dft", "energy_above_hull_meV_per_atom": 116, "magnetic_order": "none"}, "notes_on_the_results": {"notes": ["At Ag1, Ag2, Ag3 and Ge, a coarser mesh of k-points may change the gradient by up to a quarter, or by 0.04 × 10²¹ V/m² where it is small.", "Where the asymmetry is near 1, Vzz's sign and axis say little."]}, "run_times": {"this_property": ["r²SCAN single point with electric field gradients, 2 runs (12 atoms): 17 s (336 k-points) and 37 s (640 k-points) on 16 vCPUs (Intel Xeon)."]}}